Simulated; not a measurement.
{"formula": "LiTl3S2", "space_group": "C2/m", "property": "relaxed structure and formation energy", "method": {"name": "r²SCAN+rVV10", "program": "our DFT code", "known_error": "On layered crystals in our tests, it missed measured formation enthalpies by 0.08 eV per atom and volumes by 1.9% on average. Its competing phases and elements may have used any of our builds. Put on one zero, their energies agreed within 0.13 meV per atom in nine of ten, but about one magnetic run in fifty ended in another state."}, "notes": ["A learned potential took the relaxation's first steps, and DFT finished it. No distortion of lower symmetry was looked for, except any that an order of spins or orbitals brings, so the crystal may be unstable against one.", "The values with spin–orbit coupling rest on a further run, with no atom moved. All the others leave it out. In our tests on six compounds, our DFT code and VASP differed by 0.01 eV per atom on average in the coupling's effect on the formation energy.", "The hull is built from a list of measured and predicted phases of these elements, in the same method. Most of those were relaxed by a learned potential and then loosely by DFT, which in a few left the potential's cell as it was.", "Without spin–orbit coupling, which lowers free atoms of Tl, Pb, Bi and Po, the cohesive energy is too high.", "A label such as Tl1 counts that element's sites, in the structure's order.", "The formation energy is relative to bcc Li, hcp Tl and orthorhombic S₈.", "Our list of phases has no other structure of this formula, so none was compared.", "The gap in r²SCAN+rVV10 is typically 20 to 30% too narrow, by our tests."], "structure": {"cell": {"a": 16.929, "b": 3.963, "c": 11.296, "beta": 122.8}, "sites": [["Li", "4i", 0.0731, 0, 0.1519], ["Tl", "4i", 0.1494, 0, 0.5052], ["Tl", "4i", 0.2696, 0, 0.8664], ["Tl", "4i", 0.4484, 0, 0.2608], ["S", "4i", 0.0962, 0, 0.9534], ["S", "4i", 0.3552, 0, 0.6894]], "relaxed_in": "r²SCAN+rVV10", "before_relaxation": {"source": "a calculated one from the Alexandria database", "space_group": "C2/m", "cell": {"a": 17.433, "b": 4.072, "c": 11.6, "beta": 123.35}, "sites": [["Li", "4i", 0.0722, 0, 0.151], ["Tl", "4i", 0.1518, 0, 0.5007], ["Tl", "4i", 0.2723, 0, 0.8644], ["Tl", "4i", 0.4494, 0, 0.2516], ["S", "4i", 0.0962, 0, 0.9574], ["S", "4i", 0.3562, 0, 0.6922]]}}, "values": {"formation_energy_eV_per_atom": -0.656, "energy_above_hull_meV_per_atom": 36, "cohesive_energy_eV_per_atom": 3.13, "band_gap_eV": 1.24, "gap_is_direct": false, "least_direct_gap_eV": 1.73, "density_g_per_cm3": 7.13, "volume_Å3_per_atom": 26.55, "magnetic_order": "none", "formation_energy_with_spin_orbit_eV_per_atom": -0.602, "band_gap_with_spin_orbit_eV": 1.16, "least_direct_gap_with_spin_orbit_eV": 1.63, "dimensions_of_bonding": 2, "is_polar": false, "nearest_neighbours_Å": {"Li–S": 2.44, "Tl–S": 2.87}, "neighbours": {"Li": "4 S (1 at 2.44, 1 at 2.48 and 2 at 2.50 Å), 1 Li at 2.95 Å and 5 Tl (2 at 3.41, 1 at 3.47 and 2 at 3.57 Å) [LiS₄ tetrahedron, angles 105 to 113°]", "Tl1": "3 S at 2.93 Å, 3 Tl (1 at 3.43 and 2 at 3.60 Å) and 1 Li at 3.47 Å", "Tl2": "3 S (2 at 2.87 and 1 at 3.04 Å), 2 Li at 3.41 Å and 4 Tl (1 at 3.43, 2 at 3.72 and 1 at 3.80 Å) [1 more S at 3.56 Å]", "Tl3": "3 S (2 at 2.89 and 1 at 3.06 Å), 2 Li at 3.57 Å and 5 Tl (2 at 3.60, 2 at 3.72 and 1 at 3.80 Å)", "S1": "2 Li at 2.44 and 2.48 Å (74° apart) and 4 Tl (2 at 2.87 and 2 at 2.89 Å) [SLi₂Tl₄ trigonal prism]", "S2": "2 Li at 2.50 Å (105° apart) and 5 Tl (3 at 2.93, 1 at 3.04 and 1 at 3.06 Å)"}, "lowest_mixture_of_other_formulas": [{"formula": "Tl2S", "space_group": "P3", "share_of_atoms": 0.75, "formation_energy_eV_per_atom": -0.418, "structure_is_from": "the Materials Project"}, {"formula": "Li2S", "space_group": "Fm-3m", "share_of_atoms": 0.25, "formation_energy_eV_per_atom": -1.511, "structure_is_from": "the Materials Project"}], "energy_above_that_mixture_meV_per_atom": 36}, "notes_on_the_results": {"notes": ["Through its 4 S, Li shares edges with 1 Li and 5 Tl, and corners with 2 Li (Li–S–Li 105°) and 8 Tl. Through its 3 S, Tl1 shares edges with 1 Li and 2 Tl, and corners with 4 Li and 8 Tl (Tl–S–Tl 70 to 152°). Through their 3 S, Tl2 and Tl3 each share edges with 2 Li and 1 Tl, and corners with 2 Li and 8 Tl (Tl–S–Tl 70 to 152°).", "The strongest bonds, judged by their lengths, form layers, and the shortest contact between those is Tl–S at 3.56 Å.", "No moments survive from a start with parallel spins.", "The band gap is indirect, from a point near k = (0.78, 0.06, −0.1) to a point near k = (0.54, 0.45, −0.52). The least direct gap lies at a point near k = (0.71, 0.43, −0.64). Here k is in the reciprocal axes of the conventional cell."]}, "run_times": {"relaxation_and_ground_state": ["The learned potential PET-MAD, first guess at the structure, which DFT may not use (12 atoms): 11 s on 4 vCPUs (AMD EPYC).", "Our DFT code, r²SCAN+rVV10 single point, 2 runs (12 atoms): 8 s (20 k-points) and 13 s (36 k-points, spin-polarised) on 4 vCPUs (Intel Xeon).", "Our DFT code, r²SCAN+rVV10 relaxation, 2 runs (12 atoms): 6 s (36 k-points, 8 steps) and 9 s (144 k-points, 2 steps) on 16 vCPUs.", "Our DFT code, r²SCAN+rVV10 single point with band energies, 3 runs (12 atoms, 36 k-points): from 7 s (bands at 45 k-points) to 11 s (bands at 51 k-points) on 16 vCPUs (Intel Xeon), summing to 26 s.", "Our DFT code, r²SCAN+rVV10+SOC single point with band energies (12 atoms, 20 k-points, bands at 15 k-points): 16 s on 16 vCPUs (Intel Xeon).", "Together these used 17 vCPU-minutes."]}}